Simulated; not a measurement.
{"formula": "Sr2PdRhO6", "space_group": "C2/m", "property": "band gap", "method": {"name": "HSE06, without phonons or spin–orbit coupling", "program": "dft", "known_error": "In our one test on a magnet of a 4d or 5d metal HSE06's gap was about 2 eV wider than the measured one, and in 44 magnetic insulators of 3d metals it missed by 0.7 eV on average."}, "notes": ["Whether the gap is direct is judged in the zone of the magnetic cell, which is twice as large as the crystal's primitive cell and folds its bands.", "An atomic sphere holds only a third to three quarters of a 4d or 5d ion's spin.", "The remaining notes are on the crystal's structure and ground state.", "r²SCAN can choose the wrong magnetic order, or give one to a crystal that really has none."], "caution": "Some of these results are doubtful; see the notes after them.", "structure": {"cell": {"a": 9.678, "b": 5.467, "c": 5.669, "beta": 124.97}, "sites": [["Sr", "4i", 0.2497, 0, 0.7454], ["Pd", "2a", 0, 0, 0], ["Rh", "2d", 0, 0.5, 0.5], ["O", "4i", 0.2509, 0, 0.1692], ["O", "8j", 0.0485, 0.2502, 0.306]], "relaxed_in": "r²SCAN", "starting_structure": "a calculated one from the Alexandria database"}, "values": {"band_gap_eV": 1.02, "gap_type": "indirect", "least_direct_gap_eV": 1.29, "sizes_of_the_largest_moments_within_atomic_spheres_μB": {"Rh": 0.58}}, "ground_state": {"method": "r²SCAN", "program": "dft", "energy_above_hull_meV_per_atom": 39, "band_gap_eV": 0.31, "magnetic_order": "antiferromagnetic"}, "notes_on_the_results": {"notes": ["HSE06 can hold up moments and open a false gap in a compound of a 4d or 5d metal that is really a metal, as many ruthenates and molybdates are.", "The remaining notes are on the crystal's structure and ground state.", "The ground state leaves out spin–orbit coupling, which is strong on Rh, and can change or remove the moments, and with them the order and any gap."]}, "run_times": {"this_property": ["HSE06 single point with band energies (20 atoms, 32 k-points, bands at 7 k-points, spin-polarised): 88 s on 16 vCPUs (AMD EPYC)."]}}